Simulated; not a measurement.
{"formula": "PtAu2Sn2Ge2", "space_group": "C2/m", "property": "orbital make-up of the electronic states", "method": {"name": "r²SCAN, with Löwdin's projections of the states", "program": "our DFT code", "known_error": "In our tests on 61 crystals, our DFT code and VASP agreed within 0.05 eV on a centre and 1 point on a share nine times in ten, but another choice of orbitals often changes a share by 10 to 60% of itself, and typically moves a centre by 0.1 eV, or by 0.3 for an early metal's d and 0.7 for a metal's p."}, "notes": ["Our DFT code projects the states on free atoms' orbitals, made orthogonal by Löwdin's method, and our own script averages over energy, so counts and shares are approximate.", "A shell's centre is the mean energy of the middle 80% of its filled states, over all its element's atoms, and its marks are the means around their 10% and 90% points. Its count includes its share of the bonds, so a formally empty shell has one too.", "Energies are from the Fermi level, and states are counted down to −12 eV, or −17 for Sn 5s, Sn 5p, Ge 4s and Ge 4p. A shell may have gaps between its marks, so its centre is a mean and needn't be a level. Weight in a distant band can pull a mark far out, and the centre too.", "Densities of states are of both spins, and are converged to about 5%, except beside narrow peaks and in dips. Those at the Fermi level are averaged over about 0.1 eV, so beside a steep edge they take in its tail.", "The rest of the states lies in shells that aren't named, such as most elements' outer s, or in no orbital, as between the atoms. Most metals' empty p shells aren't projected on, so their neighbours' counts and shares take in part of that weight.", "These states are calculated without spin–orbit coupling, which would split Au 5d, Pt 5d and Sn 5p."], "structure": {"cell": {"a": 12.508, "b": 4.14, "c": 6.473, "beta": 120.15}, "sites": [["Pt", "2a", 0, 0, 0], ["Au", "4i", 0.2787, 0, 0.3301], ["Sn", "4i", 0.3662, 0, 0.0158], ["Ge", "4i", 0.0869, 0, 0.4451]], "relaxed_in": "r²SCAN", "starting_structure": "a calculated one from the Alexandria database"}, "values": {"filled_shells": {"Pt 5d": {"electrons_per_atom": 9.0, "centre_eV": -4.0, "lower_mark_eV": -6.1, "upper_mark_eV": -2.2}, "Au 5d": {"electrons_per_atom": 9.6, "centre_eV": -5.14, "lower_mark_eV": -6.4, "upper_mark_eV": -3.6}, "Sn 5s": {"electrons_per_atom": 1.6, "centre_eV": -7.15, "lower_mark_eV": -9.9, "upper_mark_eV": -1.7}, "Sn 5p": {"electrons_per_atom": 2.4, "centre_eV": -3.77, "lower_mark_eV": -7.9, "upper_mark_eV": -0.6}, "Ge 4s": {"electrons_per_atom": 1.6, "centre_eV": -8.52, "lower_mark_eV": -10.9, "upper_mark_eV": -2.7}, "Ge 4p": {"electrons_per_atom": 2.8, "centre_eV": -3.44, "lower_mark_eV": -7.5, "upper_mark_eV": -0.7}}, "states_at_the_fermi_level_per_eV_per_atom": 0.32, "mean_states_per_eV_per_atom_in_ranges_from_the_fermi_level": {"−1.5 to 0 eV": 0.41, "−0.3 to 0 eV": 0.31, "0 to 0.3 eV": 0.33, "0 to 1.5 eV": 0.33}, "shares_at_the_fermi_level_percent": {"Sn 5p": 31, "Ge 4p": 30, "Au 5d": 9, "Sn 5s": 8, "Pt 5d": 8, "Ge 4s": 5, "the rest": 9}, "states_at_the_fermi_level_per_eV_per_atom_of_its_element": {"Pt 5d": 0.17, "Au 5d": 0.1, "Sn 5s": 0.094, "Sn 5p": 0.34, "Ge 4s": 0.056, "Ge 4p": 0.33}}, "ground_state": {"method": "r²SCAN", "program": "our DFT code", "energy_above_hull_meV_per_atom": 58, "magnetic_order": "none"}, "notes_on_the_results": {"notes": ["Within 1.5 eV of the Fermi level the density of states, per eV and atom and averaged over about 0.1 eV, is highest (0.48) at −1.20 eV. Within 1.5 eV of the Fermi level it is lowest (0.29) at +0.65 eV."]}, "run_times": {"this_property": ["Our DFT code, r²SCAN single point with density of states (7 atoms, 567 k-points, 3,468-point k-mesh for the density of states): 44 s on 16 vCPUs (AMD EPYC)."]}}